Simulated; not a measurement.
{"formula": "RbPSe6", "space_group": "Pca2_1", "property": "relaxed structure and ground state", "method": {"name": "optB88-vdW", "program": "VASP 6.6.1", "in_general": "The crystal is relaxed with density functional theory in VASP, a plane-wave PAW code, using optB88-vdW, a nonlocal van der Waals functional, with spin. DFT starts from a learned potential's guess (PET-MAD or PET-OMat) where that lies near the starting structure, and from the starting structure too where the guess goes far. A few collinear magnetic orders are tried wherever a moment survives, and the relaxation keeps the starting symmetry unless such an order lowers it. All this is at 0 K, for perfectly ordered crystals, without zero-point energy, spin–orbit coupling or a Hubbard U. VASP gives the energies, forces and stresses, and our own optimiser moves the atoms and the cell, with the stress corrected for the finite cutoff."}, "structure": {"cell": {"a": 11.977, "b": 6.828, "c": 11.345}, "sites": [["Rb", "4a", 0.1303, 0.1831, 0], ["P", "4a", 0.1713, 0.7713, 0.3087], ["Se", "4a", 0.0904, 0.6696, 0.1299], ["Se", "4a", 0.0995, 0.2684, 0.6877], ["Se", "4a", 0.1279, 0.0821, 0.3389], ["Se", "4a", 0.1276, 0.9378, 0.6057], ["Se", "4a", 0.1376, 0.561, 0.452], ["Se", "4a", 0.1392, 0.7418, 0.7847]], "relaxed_in": "optB88-vdW", "starting_structure": "a measured one from the Crystallography Open Database", "before_relaxation": {"space_group": "Pca2_1", "cell": {"a": 11.776, "b": 6.858, "c": 11.46}, "sites": [["Rb", "4a", 0.1322, 0.19, 0], ["P", "4a", 0.166, 0.7753, 0.3067], ["Se", "4a", 0.0851, 0.679, 0.1334], ["Se", "4a", 0.103, 0.256, 0.6888], ["Se", "4a", 0.126, 0.0779, 0.3351], ["Se", "4a", 0.1291, 0.9362, 0.6114], ["Se", "4a", 0.1344, 0.5654, 0.4426], ["Se", "4a", 0.1461, 0.7378, 0.7781]]}}, "values": {"volume_Å3_per_atom": 28.99, "density_g_per_cm3": 4.23, "formation_energy_eV_per_atom": -0.347, "band_gap_eV": 1.59, "least_direct_gap_eV": 1.63, "magnetic_order": "none"}, "measured": ["Measured at an unlisted temperature: a = 11.776 Å, b = 6.858 Å and c = 11.460 Å (Chung et al., Inorganic Chemistry, 2004; COD 4310931). The relaxed volume is 0.2% larger. In the measured cell, the relaxed fractional coordinates put every atom within 0.11 Å of its measured place. One Se atom's nearest Se in the measured crystal lies at 2.35 Å, and in the relaxed one those two lie 2.44 Å apart. Either the calculation or the measurement may be at fault, since published coordinates are often much less sure than the cell."], "notes_on_the_results": {"notes": ["Relaxed RbPSe₆: space group Pca2_1, 32 atoms in the primitive cell, 28.99 Å³ per atom, 4.23 g/cm³", "Neighbours: Rb has 12 Se at 3.41 to 4.02 Å [3 more Se at 4.53 to 4.65 Å]. P has 4 Se (2 at 2.21, 1 at 2.29 and 1 at 2.35 Å). Se1 has 1 P at 2.35 Å, 1 Se at 2.40 Å (P–Se–Se 96°) and 2 Rb at 3.67 and 3.83 Å. Se2 and Se4 have 2 Se at 2.40 to 2.46 Å (101° apart) and 2 Rb at 3.41 to 3.92 Å. Se3 has 1 P at 2.21 Å and 3 Rb (1 at 3.49, 1 at 3.91 and 1 at 4.02 Å). Se5 has 1 P at 2.21 Å and 2 Rb at 3.69 and 3.83 Å. Se6 has 1 P at 2.29 Å, 1 Se at 2.44 Å (P–Se–Se 96°) and 1 Rb at 3.88 Å. The shortest Rb–P distance is 4.22 Å.", "Formation energy: −0.347 eV per atom, from bcc Rb (space group Im-3m), black P (space group Cmce; measured enthalpies usually start from red P or else from white P, which lies higher) and trigonal Se (space group P3_121).", "Magnetism: no moments survive from a start with parallel spins.", "Band gap (optB88-vdW): 1.59 eV, indirect, from a point near k = (0.5, 0.07, 0.46) to a point near k = (0.29, 0.19, 0). At their nearest, the two edges' k-points lie 0.30 Å⁻¹ apart. The least direct gap is 1.63 eV, at a point near k = (0.34, 0.13, 0.05). Here k is in the reciprocal axes of the conventional cell."]}, "run_times": {"this_calculation": ["The learned potential PET-MAD, first guess at the structure, which DFT may not use (32 atoms): 13 s on 4 vCPUs (AMD EPYC).", "VASP, optB88-vdW single point, 2 runs (32 atoms): 97 s (8 k-points, spin-polarised, light settings) and 2.0 min (24 k-points) on 32 vCPUs (AMD EPYC).", "The learned potential PET-OMat, finite-difference Hessian to precondition DFT's relaxation (32 atoms): 12 s on 4 vCPUs (AMD EPYC).", "VASP, optB88-vdW relaxation (32 atoms, 8 k-points, 7 steps): 9.7 min on 32 vCPUs (AMD EPYC).", "VASP, optB88-vdW single point with band energies (32 atoms, 12 k-points, bands at 156 k-points): 12 min on 32 vCPUs (AMD EPYC).", "Together these used 13 vCPU-hours."]}}